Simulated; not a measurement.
{"material": "amorphous Si₇₀Al₂₀Ca₁₀ oxynitride with 42% N", "family": "silicate glasses and oxynitrides", "design": {"base": "Si", "second": "Ca", "second_percent": 10, "third": "Al", "third_percent": 20, "fourth": null, "fourth_percent": 0, "nitrogen": 42}, "nominal_atomic_percent": {"Al": 8.04, "Ca": 4.02, "N": 25.12, "O": 34.68, "Si": 28.14}, "method": "One cell of this glass, which learned potentials quenched from the melt and DFT then relaxed. One cell's values scatter about the glass's. Springs kept the hot anions from pairing. So fast a quench leaves more disorder than a real glass has, and the composition may really crystallise or unmix. VASP then calculated the cells in r²SCAN+rVV10 at one k-point, without spin. A cell counts as relaxed if no force is over 0.15 eV/Å. A learned potential proposes how the ions follow a strain or a field, and directions in which it slides are pinned. That can leave one cell's modulus a fifth too high. The moduli are Voigt's averages, an upper bound. Neighbours are counted within 1.32 times the cation's usual distance to its three nearest anions, and their means are over the cations. The mean bond length averages each kind of bond's median. The formation energy is from the elements' crystals and molecules, whose runs had their own cutoff and k-meshes, with no correction. The electrons' responses are plain r²SCAN's. The spectrum is of independent electrons on a finer mesh, with the empty bands raised by HSE06's shift. Tauc's line is fitted where α is 30,000 to 200,000 per cm, and no gap is given where it ends well below the cells' lowest transitions. The index is at 633 nm, from ε∞ in a finite field, with that spectrum's dispersion.", "check_against_measurements": {"summary": "Against measurements on dense films and bulk glasses of oxides and oxynitrides, this method's mean error, and its root-mean-square error in a change, were: density 1% low and 5% (45 cases); Young's modulus 18% low and 21% (29 cases); index 1% high and 3% (34 cases); dielectric constant κ 3% low and 37% (76 cases); Tauc gap 13% low and 23% (31 cases, and 1 with no value). Over amorphous materials of all sorts, they were 1% high and 2% for 50 bond lengths, and 1% high and 13% for 53 coordination numbers. No formation energy or thermal conductivity was compared.", "properties": {"density": {"bar": "met", "least_change_taken_as_resolved": "12%"}, "Young's modulus": {"bar": "missed, with an error in a change of 21% (23% among films), against a bar of 11% and 64% for predicting no change", "least_change_taken_as_resolved": "26%"}, "refractive index": {"bar": "missed, with an error in a change of 4.1% among films, against a bar of 3.5% and 19% for predicting no change", "least_change_taken_as_resolved": "7%"}, "dielectric constant κ": {"bar": "missed, with an error in a change of 37% (45% among films), against a bar of 15% and 90% for predicting no change", "least_change_taken_as_resolved": "45%"}, "Tauc gap": {"bar": "missed, with an error in a change of 23%, against a bar of 9% and 39% for predicting no change", "least_change_taken_as_resolved": "26%"}, "mean bond length": {"bar": "missed, with an error in a change of 2.7% among films, against a bar of 2% and 22% for predicting no change", "least_change_taken_as_resolved": "4%"}, "mean coordination number": {"bar": "missed, with an error in a change of 13% (15% among films), against a bar of 10% and 69% for predicting no change", "least_change_taken_as_resolved": "17%"}}}, "atoms_in_the_cell": {"Al": 8, "Ca": 4, "N": 24, "O": 34, "Si": 27}, "density_g_per_cm3": 2.851, "youngs_modulus_gpa": 151.939, "mean_coordination": 4.179, "mean_bond_length_angstrom": 1.814, "formation_energy_ev_per_atom": -2.251, "bulk_modulus_gpa": 106.208, "shear_modulus_gpa": 60.218, "failures": [], "structure_from_the_learned_potential": {"cubic_cell_side_angstrom": 10.553, "positions_angstrom": {"Al": [[1.329, 8.201, 5.346], [10.248, 3.99, 0.474], [1.282, 4.093, 8.124], [9.342, 8.72, 4.72], [0.232, 1.131, 0.926], [9.584, 2.151, 3.935], [4.147, 3.801, 2.217], [7.382, 7.07, 3.636]], "Ca": [[3.379, 6.396, 7.775], [6.375, 3.729, 5.095], [0.247, 7.944, 2.273], [2.52, 3.538, 5.198]], "N": [[7.497, 4.459, 9.375], [3.154, 4.56, 0.806], [8.267, 9.102, 9.704], [5.088, 10.107, 5.12], [4.047, 9.669, 1.291], [0.225, 8.011, 8.469], [9.386, 1.558, 5.666], [6.65, 2.403, 0.74], [6.22, 8.45, 3.021], [0.538, 9.348, 4.113], [0.86, 2.833, 0.887], [3.741, 1.031, 7.344], [2.712, 9.064, 6.279], [5.97, 5.173, 6.955], [3.481, 2.138, 1.523], [10.243, 7.663, 5.878], [8.732, 4.349, 1.271], [2.689, 9.523, 9.115], [7.954, 2.615, 3.287], [3.723, 7.971, 3.767], [5.255, 3.011, 8.813], [2.267, 6.877, 10.004], [7.906, 9.922, 4.934], [4.392, 6.949, 1.303]], "O": [[2.011, 6.52, 4.975], [6.07, 4.908, 1.109], [0.268, 8.684, 0.193], [9.109, 5.893, 7.567], [6.763, 7.222, 0.076], [4.496, 2.449, 5.35], [1.994, 6.529, 2.261], [6.607, 1.362, 6.315], [6.301, 0.549, 2.878], [5.366, 9.004, 9.434], [4.834, 7.531, 6.299], [9.579, 0.858, 10.21], [8.708, 0.105, 7.605], [5.51, 3.146, 3.043], [1.68, 0.186, 0.946], [0.716, 2.983, 6.949], [6.89, 7.571, 7.955], [7.039, 0.892, 9.224], [4.566, 0.828, 9.964], [8.925, 7.766, 3.276], [10.055, 3.886, 3.691], [2.443, 2.72, 9.349], [5.053, 5.706, 9.391], [1.27, 1.491, 4.964], [3.077, 3.966, 7.439], [3.613, 4.937, 3.599], [7.574, 5.302, 3.53], [10.509, 1.042, 2.806], [1.03, 0.385, 7.344], [1.148, 5.73, 7.441], [2.679, 0.298, 3.326], [7.226, 7.099, 5.371], [9.203, 6.571, 10.096], [10.299, 4.359, 9.315]], "Si": [[10.459, 6.821, 7.246], [5.969, 4.572, 8.5], [0.361, 1.527, 6.383], [6.315, 6.805, 6.623], [4.135, 9.81, 10.107], [2.547, 10.279, 7.504], [6.803, 8.274, 9.396], [5.884, 1.776, 9.886], [8.486, 0.188, 9.217], [2.925, 6.438, 3.666], [8.934, 5.332, 9.046], [3.689, 2.601, 8.196], [6.584, 2.079, 2.468], [6.463, 9.872, 3.982], [2.471, 3.036, 0.485], [5.54, 6.224, 0.33], [4.115, 8.711, 5.34], [8.085, 0.57, 6.15], [4.651, 8.35, 2.316], [8.611, 4.189, 2.982], [4.954, 1.056, 6.003], [7.284, 3.984, 0.483], [1.524, 8.298, 9.589], [1.132, 0.297, 3.793], [2.864, 6.217, 0.839], [9.64, 8.111, 9.722], [3.06, 0.499, 1.759]]}}, "structure_relaxed_by_dft": {"cubic_cell_side_angstrom": 10.548, "positions_angstrom": {"Al": [[1.338, 8.185, 5.339], [10.246, 3.961, 0.474], [1.287, 4.083, 8.134], [9.346, 8.709, 4.726], [0.236, 1.109, 0.928], [9.597, 2.158, 3.938], [4.156, 3.803, 2.216], [7.38, 7.069, 3.635]], "Ca": [[3.378, 6.389, 7.754], [6.361, 3.719, 5.084], [0.234, 7.948, 2.264], [2.504, 3.569, 5.199]], "N": [[7.492, 4.46, 9.368], [3.149, 4.559, 0.814], [8.251, 9.101, 9.697], [5.087, 10.103, 5.119], [4.054, 9.662, 1.287], [0.216, 8.006, 8.456], [9.376, 1.566, 5.667], [6.652, 2.399, 0.739], [6.219, 8.444, 3.026], [0.538, 9.343, 4.121], [0.865, 2.809, 0.903], [3.735, 1.027, 7.338], [2.71, 9.056, 6.274], [5.962, 5.171, 6.945], [3.494, 2.14, 1.524], [10.252, 7.625, 5.855], [8.731, 4.357, 1.269], [2.683, 9.522, 9.104], [7.963, 2.617, 3.28], [3.721, 7.975, 3.768], [5.249, 3.011, 8.808], [2.249, 6.88, 10.012], [7.906, 9.913, 4.938], [4.38, 6.945, 1.31]], "O": [[2.047, 6.503, 5.007], [6.053, 4.897, 1.103], [0.255, 8.699, 0.188], [9.105, 5.888, 7.567], [6.751, 7.217, 0.079], [4.483, 2.46, 5.353], [1.984, 6.527, 2.279], [6.603, 1.371, 6.297], [6.301, 0.546, 2.885], [5.35, 8.991, 9.411], [4.835, 7.526, 6.293], [9.571, 0.86, 10.204], [8.703, 0.105, 7.599], [5.514, 3.14, 3.043], [1.695, 0.183, 0.952], [0.725, 2.98, 6.951], [6.895, 7.561, 7.948], [7.026, 0.888, 9.211], [4.556, 0.83, 9.956], [8.92, 7.77, 3.275], [10.058, 3.902, 3.695], [2.433, 2.738, 9.34], [5.039, 5.706, 9.38], [1.257, 1.511, 4.948], [3.082, 3.969, 7.432], [3.633, 4.943, 3.599], [7.56, 5.303, 3.516], [10.499, 1.033, 2.802], [1.027, 0.381, 7.329], [1.157, 5.722, 7.458], [2.686, 0.293, 3.333], [7.232, 7.097, 5.368], [9.202, 6.572, 10.096], [10.298, 4.346, 9.312]], "Si": [[10.458, 6.805, 7.237], [5.961, 4.571, 8.492], [0.357, 1.531, 6.378], [6.316, 6.797, 6.617], [4.125, 9.805, 10.096], [2.544, 10.27, 7.495], [6.793, 8.267, 9.388], [5.876, 1.778, 9.878], [8.475, 0.19, 9.211], [2.934, 6.439, 3.673], [8.933, 5.328, 9.047], [3.687, 2.598, 8.186], [6.59, 2.074, 2.468], [6.466, 9.865, 3.987], [2.47, 3.032, 0.496], [5.523, 6.22, 0.332], [4.116, 8.707, 5.34], [8.081, 0.573, 6.142], [4.654, 8.348, 2.315], [8.611, 4.196, 2.982], [4.945, 1.059, 5.999], [7.281, 3.985, 0.482], [1.511, 8.301, 9.581], [1.134, 0.296, 3.79], [2.849, 6.215, 0.848], [9.627, 8.113, 9.708], [3.076, 0.502, 1.767]]}}, "run_times": ["melt and quench on the learned potential PET-MAD-S 1.6 (with VASP's single points, to correct its pressure), 6 runs (97 to 102 atoms): 2,537 to 7,152 s each on 4 vCPUs (AMD EPYC, Intel Xeon).", "r²SCAN+rVV10 relaxation in VASP, 6 runs (97 to 102 atoms): 349 to 483 s each on 16 vCPUs (AMD EPYC).", "r²SCAN response to a field in VASP, 4 runs (97 to 102 atoms): 695 to 1,703 s each on 16 vCPUs (AMD EPYC, Intel Xeon).", "r²SCAN+rVV10 force constants in VASP, 4 runs (97 to 102 atoms): 435 to 703 s each on 16 vCPUs (AMD EPYC, Intel Xeon).", "r²SCAN+rVV10 elastic constants in VASP, 6 runs (97 to 102 atoms): 595 to 1,030 s each on 16 vCPUs (AMD EPYC, Intel Xeon).", "HSE06 levels in VASP, 4 runs (97 to 102 atoms): 101 to 193 s each on 16 vCPUs (AMD EPYC, Intel Xeon).", "r²SCAN optical spectrum in VASP, 4 runs (97 to 102 atoms): 347 to 599 s each on 16 vCPUs (AMD EPYC, Intel Xeon)."]}